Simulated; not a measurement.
{"formula": "AlTi3N4", "space_group": "Pm-3m", "property": "core-level binding energy in X-ray photoemission", "of": {"line": "Al 2p3/2"}, "method": {"name": "HSE06 without the valence electrons' spin–orbit coupling, with a core electron lifted to the Fermi level on one atom in a supercell of 64 atoms, and the valence electrons relaxed (ΔSCF)", "program": "dft", "known_error": "In our tests without moments, this calculation in HSE06 missed 25 measured lines of B to Ti by 0.45 eV on average, mostly on the low side."}, "notes": ["The energies are the calculation's own, with no measured line to set their scale. In the supercell, the DFT code's search for a lower state of the electrons was off. Satellites, vibrations and surfaces are left out."], "structure": {"cell": {"a": 4.201}, "sites": [["Al", "1a", 0, 0, 0], ["Ti", "3c", 0, 0.5, 0.5], ["N", "1b", 0.5, 0.5, 0.5], ["N", "3d", 0.5, 0, 0]], "relaxed_in": "r²SCAN", "starting_structure": "an ordered model of a disordered alloy, made by putting other elements into a structure from the Materials Project or the Crystallography Open Database and relaxing it with the learned potential PET-OMat"}, "values": {"binding_energy_from_the_fermi_level_eV": 75.67, "counted_from": "the Fermi level"}, "ground_state": {"method": "r²SCAN", "program": "dft", "energy_above_hull_meV_per_atom": 169, "magnetic_order": "none"}, "notes_on_the_results": {"notes": ["The same calculation in plain r²SCAN gives 77.06 eV. Part of that difference is the core's own, and alike in all of the element's crystals.", "The energies include +0.06 eV, by which a finer search of the k-points moves their zero in the ground state's own functional."]}, "run_times": {"this_property": ["HSE06 single point (8 atoms, 432 k-points): 48 s on 16 vCPUs (AMD EPYC).", "HSE06 ΔSCF core-level binding energy from a ground state and a spin-polarised core-hole run (64 atoms, 54 k-points): 17 min on 32 vCPUs (AMD EPYC).", "r²SCAN single point (8 atoms, 432 k-points): 5 s on 4 vCPUs (AMD EPYC).", "r²SCAN ΔSCF core-level binding energy from a ground state and a spin-polarised core-hole run (64 atoms, 54 k-points): 50 s on 16 vCPUs (AMD EPYC).", "Together these used 9.6 vCPU-hours."]}}